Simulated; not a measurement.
{"formula": "MgNi2WO6", "space_group": "R3", "property": "band gap", "method": {"name": "HSE06, without phonons or spin–orbit coupling, but for the values that name the coupling", "program": "dft", "known_error": "In our tests on 44 magnetic insulators of 3d metals, HSE06 missed the measured gap, mostly an edge of absorption, by 0.7 eV on average, and was usually too wide."}, "notes": ["Whether the gap is direct is judged in the zone of the magnetic cell, which is twice as large as the crystal's primitive cell and folds its bands.", "Excitations within a partly filled d shell can absorb light far below this gap.", "That is with the moments along c, and is only an estimate, since a magnet's band edges may be other states in the two methods.", "The remaining notes are on the crystal's structure and ground state.", "r²SCAN+U can choose the wrong magnetic order, or give one to a crystal that really has none."], "structure": {"cell": {"a": 5.095, "c": 13.888}, "sites": [["Mg", "3a", 0, 0, 0], ["Ni", "3a", 0, 0, 0.2076], ["Ni", "3a", 0, 0, 0.7053], ["W", "3a", 0, 0, 0.506], ["O", "9b", 0, 0.3605, 0.7735], ["O", "9b", 0.0053, 0.7096, 0.6011]], "relaxed_in": "r²SCAN+U (U = 2.4 eV on Ni and 3 eV on W)", "starting_structure": "a calculated one from the Alexandria database"}, "values": {"band_gap_eV": 3.79, "gap_type": "indirect", "least_direct_gap_eV": 3.83, "band_gap_with_spin_orbit_eV": 3.7, "sizes_of_the_largest_moments_within_atomic_spheres_μB": {"Ni": 1.69}}, "ground_state": {"method": "r²SCAN+U", "program": "dft", "energy_above_hull_meV_per_atom": 63, "band_gap_eV": 2.94, "band_gap_with_spin_orbit_eV": 2.85, "magnetic_order": "antiferromagnetic"}, "notes_on_the_results": {"notes": ["The gap with spin–orbit coupling is HSE06's, less the 0.09 eV that the coupling takes from the gap in r²SCAN+U on this structure."]}, "run_times": {"this_property": ["HSE06 single point with band energies (20 atoms, 32 k-points, bands at 3 k-points, spin-polarised): 59 s on 16 vCPUs (AMD EPYC)."]}}